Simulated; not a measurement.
{"formula": "AuAsOS", "space_group": "P2_1", "property": "large polarons", "method": {"name": "r²SCAN, by Fröhlich's model and Feynman's solution of it, from the band masses, the Born charges and the vibrations at Γ", "program": "dft", "known_error": "In our tests on six simple semiconductors and halides, the electrons' coupling lay within 20% of the value that follows from measurements in five (listed by Devreese, arXiv:cond-mat/0004497) and was half of it in CuCl (whose measured phonon we took from memory), and holes, edges of d or f bands and compounds of Pb, Bi or Po weren't tested."}, "notes": ["Spin–orbit coupling is left out. Where an edge is made of the levels of Au or As, other than s levels, it can change that carrier's mass severalfold, and the other values change with the mass.", "Masses are in electron masses, at the polar phonons' energy from each band edge, and α is the Fröhlich coupling. The model leaves out short-range forces, which can trap a carrier whatever its α.", "Here k is in the reciprocal vectors of the cell that is given.", "The remaining notes are on the crystal's structure and ground state.", "In our tests on compounds of Rh, Ir, Pd, Pt or Au with oxygen or a halogen, the gap in r²SCAN was typically 30 to 50% narrower than HSE06's, which may itself be too wide.", "With spin–orbit coupling a gap in r²SCAN is usually too narrow, so it needn't be nearer the real one than the gap without."], "caution": "Some of these results are doubtful; see the notes after them.", "structure": {"cell": {"a": 6.607, "b": 4.559, "c": 12.325, "beta": 98.16}, "sites": [["Au", "2a", 0.0544, 0, 0.1866], ["Au", "2a", 0.3406, 0.2102, -0.0003], ["As", "2a", 0.0335, 0.7502, 0.5926], ["As", "2a", 0.452, 0.3899, 0.7046], ["O", "2a", 0.0804, -0.077, 0.466], ["O", "2a", 0.2971, 0.6286, 0.6151], ["S", "2a", 0.2229, 0.2003, 0.8141], ["S", "2a", 0.3598, 0.2465, 0.1874]], "relaxed_in": "r²SCAN", "starting_structure": "a calculated one from the Open Quantum Materials Database"}, "values": {"electron_frohlich_coupling": null, "electron_polaron_binding_meV": null, "electron_polaron_mass_m_e": null, "hole_frohlich_coupling": null, "hole_polaron_binding_meV": null, "hole_polaron_mass_m_e": null, "mean_longitudinal_polar_phonon_meV": 47}, "ground_state": {"method": "r²SCAN", "program": "dft", "energy_above_hull_meV_per_atom": 65, "magnetic_order": "none"}, "notes_on_the_results": {"notes": ["ε∞ is 5.21 and ε₀ is 6.99, and 1/ε∞ − 1/ε₀, as a mean over directions, is 0.0480. The longitudinal polar modes that screen most lie between 9 and 94 meV. One mean stands for them only roughly.", "Electrons, at a point near k = (0.12, 0, −0.35): the conductivity mass is 0.83, and α uses ⟨√m⟩² = 0.93. Summed over the polar modes, α is 0.86, and with a mean phonon of 48 meV the length √(ħ/2mω) is 9.3 Å. The polaron is bound by 41.4 meV, and its mass is 0.99. With the band's anisotropy, the coupling is taken to add to the polaron's mass as α = 0.98 would in a round band. By direction and band, the masses run from about 0.46 to 1.7 or more, so one mass stands for them only roughly. None of these numbers for the electrons counts as a value, since in r²SCAN another valley at a point near k = (0.43, 0.42, 0.01), or a flat stretch of the band, lies within 0.05 eV of their edge, and the model leaves that out.", "Holes, at the zone-boundary point k = (0, 0, 0.5): the conductivity mass is 2.4, and α uses ⟨√m⟩² = 3.5. Summed over the polar modes, α is 1.77, and with a mean phonon of 49 meV the length √(ħ/2mω) is 4.7 Å. The polaron is bound by 88.7 meV, and its mass is 3.5. With the band's anisotropy, the coupling is taken to add to the polaron's mass as α = 2.02 would in a round band. By direction and band, the masses run from about 1.6 to 26 or more, so one mass stands for them only roughly. So heavy a carrier, with so short a length, may really be a small polaron, which this model doesn't describe. None of these numbers for the holes counts as a value, since in r²SCAN another valley at the zone-boundary point k = (0.5, 0, −0.5), or a flat stretch of the band, lies within 0.05 eV of their edge, and the model leaves that out.", "The remaining notes are on the crystal's structure and ground state.", "The crystal's relaxation moved far from the starting structure."]}, "run_times": {"this_property": ["r²SCAN DFPT Γ-point phonons, permittivity and Born charges with their ground state (16 atoms, 40 k-points, further k-points of its own for the field's response): 53 s on 16 vCPUs (AMD EPYC).", "r²SCAN single point with band energies, 2 runs (16 atoms, 32 k-points): 28 s (bands at 105 k-points) and 43 s (bands at 197 k-points) on 16 vCPUs (Intel Xeon).", "r²SCAN single point with band energies, 5 runs (16 atoms, 32 k-points): from 21 s to 40 s (both of those: bands at 16 k-points) on 4 vCPUs (Intel Xeon), summing to 2.3 min.", "Together these used 42 vCPU-minutes."]}}